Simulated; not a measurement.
{"formula": "KClO4", "space_group": "Pnma", "property": "relaxed structure and ground state", "method": {"name": "PBE0", "program": "dft", "in_general": "The crystal is relaxed with density functional theory in a plane-wave PAW code, using PBE0, a hybrid functional with a quarter of exact exchange, with spin. DFT starts from a learned potential's guess (PET-MAD or PET-OMat) where that lies near the starting structure, and from the starting structure too where the guess goes far. A few collinear magnetic orders are tried wherever a moment survives, and the relaxation keeps the starting symmetry unless such an order lowers it. All this is at 0 K, for perfectly ordered crystals, without zero-point energy, spin–orbit coupling, a Hubbard U or long-range dispersion forces. Here r²SCAN relaxes each crystal first and searches its magnetic orders. PBE0 then relaxes it again on a coarser k-mesh, and its energy is corrected to the usual mesh by the change that r²SCAN shows between the two. In HSE06, where we tested it, that leaves an error of about 2 meV per atom in an insulator, and up to 20 in a metal. Where both functionals give a crystal no moments and a gap of over 0.15 eV, and r²SCAN shows that the coarser mesh displaces its structure, that is corrected in the same way."}, "values": {"volume_Å3_per_atom": 15.83, "density_g_per_cm3": 2.42, "formation_energy_eV_per_atom": -0.635, "band_gap_eV": 8.69, "least_direct_gap_eV": 8.73, "magnetic_order": "none"}, "structure": {"cell": {"a": 8.933, "b": 5.773, "c": 7.366}, "sites": [["K", "4c", 0.1815, 0.25, 0.1599], ["Cl", "4c", 0.0673, 0.25, 0.6866], ["O", "4c", 0.1872, 0.25, 0.5568], ["O", "4c", 0.4257, 0.25, 0.9036], ["O", "8d", 0.0795, 0.0469, 0.8001]], "relaxed_in": "PBE0", "starting_structure": "a measured one from the Crystallography Open Database", "before_relaxation": {"space_group": "Pnma", "cell": {"a": 8.768, "b": 5.624, "c": 7.204}, "sites": [["K", "4c", 0.1804, 0.25, 0.1614], ["Cl", "4c", 0.0695, 0.25, 0.6884], ["O", "4c", 0.194, 0.25, 0.5571], ["O", "4c", 0.4254, 0.25, 0.9061], ["O", "8d", 0.0809, 0.0406, 0.8056]]}}, "measured": ["Measured at 120 K: a = 8.768 Å, b = 5.624 Å and c = 7.204 Å (Marabello et al., Acta Crystallographica A, 2004; COD 9011079). The relaxed volume is 6.9% larger. In the measured cell, the relaxed fractional coordinates put every atom within 0.06 Å of its measured place."], "notes_on_the_results": {"notes": ["Relaxed KClO₄: space group Pnma, 24 atoms in the primitive cell, 15.83 Å³ per atom, 2.42 g/cm³", "Neighbours: K has 10 O at 2.89 to 3.21 Å [2 more O at 3.53 Å]. Cl has 4 O (1 at 1.43 and 3 at 1.44 Å). O1 has 1 Cl at 1.44 Å and 3 K (1 at 2.92 and 2 at 3.21 Å). O2 has 1 Cl at 1.43 Å and 1 K at 2.89 Å. O3 has 1 Cl at 1.44 Å and 3 K (1 at 2.91, 1 at 2.93 and 1 at 3.04 Å).", "Formation energy: −0.635 eV per atom, from bcc K (space group Im-3m), Cl₂ molecules and O₂ molecules.", "Magnetism: no moments.", "r²SCAN had relaxed the crystal to 14.94 Å³ per atom.", "Band gap (PBE0): 8.69 eV, indirect, from a point near k = (0, 0, 0.33) to Γ. At their nearest, the two edges' k-points lie 0.28 Å⁻¹ apart. The least direct gap is 8.73 eV, at Γ. On this structure r²SCAN's gap is 6.73 eV, and its least direct gap is 6.77 eV. Here k is in the reciprocal axes of the conventional cell."]}, "run_times": {"this_calculation": ["r²SCAN single point, 2 runs (24 atoms): 7 s (24 k-points, spin-polarised) and 9 s (120 k-points) on 16 vCPUs (Intel Xeon).", "r²SCAN single point, 2 runs (24 atoms): 6 s (12 k-points) and 24 s (120 k-points) on 4 vCPUs.", "r²SCAN relaxation (24 atoms, 24 k-points, 5 steps): 31 s on 4 vCPUs (Intel Xeon Platinum 8488C).", "PBE0 relaxation (24 atoms, 12 k-points, 6 steps): 1.9 min on 16 vCPUs (Intel Xeon).", "r²SCAN single point with band energies (24 atoms, 24 k-points, bands at 53 k-points): 26 s on 16 vCPUs (Intel Xeon).", "r²SCAN single point with band energies (24 atoms, 24 k-points, bands at 14 k-points): 15 s on 4 vCPUs (AMD EPYC).", "PBE0 single point with band energies (24 atoms, 16 k-points, bands at 2 k-points): 21 s on 16 vCPUs (AMD EPYC).", "Together these used 52 vCPU-minutes."]}}